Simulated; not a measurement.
{"formula": "Zr0.75Sc0.25B12", "space_group": "Fm-3m", "property": "random alloy", "of": {"alloy": "Zr1-xScxB12", "x": 0.25}, "method": {"name": "r²SCAN on a special quasirandom cell of 104 atoms, at 0 K and without the entropy of mixing", "program": "The DFT code, and icet 4.0 for the arrangement", "known_error": "We have no test on such alloys, and in our tests on eight alloys of two metals, the mixing energy missed the measured or fitted one by 17 meV per atom on average, and by 48 in Cu–Au."}, "notes": ["In our tests two codes' mixing energies differed by up to 1.3 meV per atom, which here would be 0.09 eV in the interaction parameter.", "Neither end member was found to have moments, and the cell was calculated without spin.", "The cell holds only 2 Sc atoms, so it is a rough stand-in for a random alloy.", "The distances are means over each shared site's 24 nearest atoms.", "The formation energy is relative to hcp Sc (ferromagnetic in r²SCAN, unlike the real metal; the moments lower that metal by about 40 meV per Sc atom), ω-Zr (lower in r²SCAN than its usual form) and α-rhombohedral B."], "structure": {"cell": {"a": 7.394}, "sites": [[{"Zr": 0.75, "Sc": 0.25}, "4a", 0, 0, 0], ["B", "48i", 0.5, 0.1696, 0.1696]], "relaxed_in": "r²SCAN", "starting_structure": "one between the relaxed ZrB12 and ScB12, both begun in the structure of ZrB12, which is a measured one from the Crystallography Open Database"}, "values": {"mixing_energy_meV_per_atom": 0.1, "interaction_parameter_eV_per_shared_site": 0.005, "formation_energy_eV_per_atom": -0.228, "density_g_per_cm3": 3.44, "volume_Å3_per_atom": 7.77, "volume_above_vegards_law_percent": 0.0, "mean_nearest_neighbour_distances_Å": {"Zr–B": 2.75, "Sc–B": 2.75}}, "ground_state": {"method": "r²SCAN", "program": "dft", "energy_above_hull_meV_per_atom": 13}, "notes_on_the_results": {"notes": ["By a learned potential, ScB12 would distort in this structure and gain 14 meV per atom. Its energy and volume leave that out, while the alloy's cell was free to distort, so the mixing energy may be too low, and the departure from Vegard's law may be the distortion's.", "Among measured and predicted phases the hull is of B, ScB12 (Fm-3m) and ZrB2 (P6/mmm), and lies 13 meV per atom below the end members in this structure, from which the mixing energy is taken.", "The mixing energy takes the end members on the cell's own k-points, and would be 1.1 meV per atom with them on their usual meshes. In our tests on small cells of metals, the k-points left errors of up to 4 meV per atom in the mixing energy.", "The structure is the supercell's average, in ZrB12's symmetry, and the atoms lie up to 0.00 Å from its sites. A learned potential took the relaxation's first steps, and DFT finished it."]}, "run_times": {"this_property": ["r²SCAN single point, 4 runs (13 atoms): from 4 s (7×7×7 k-mesh, light settings) to 10 s (1,024 k-points) on 4 vCPUs, summing to 27 s.", "r²SCAN relaxation (13 atoms, 7×7×7 k-mesh, 5 steps): 6 s on 4 vCPUs (AMD EPYC).", "r²SCAN single point with band energies (13 atoms, 432 k-points, bands at 83 k-points): 6 s on 4 vCPUs (AMD EPYC).", "The learned potential PET-MAD, first guess at the structure, which DFT may not use (13 atoms): 12 s on 4 vCPUs (Intel Xeon).", "r²SCAN single point, 6 runs (13 atoms): from 3 s (7×7×7 k-mesh, spin-polarised, light settings) to 10 s (10×10×10 k-mesh) on 4 vCPUs (AMD EPYC), summing to 35 s.", "r²SCAN single point (104 atoms, 5×5×5 k-mesh): 2.6 min on 16 vCPUs (AMD EPYC).", "r²SCAN relaxation (13 atoms, 7×7×7 k-mesh, 4 steps): 5 s on 4 vCPUs (AMD EPYC).", "r²SCAN relaxation (104 atoms, 60 k-points, 4 steps): 1.7 min on 16 vCPUs (AMD EPYC).", "r²SCAN single point with band energies (13 atoms, 432 k-points, bands at 83 k-points): 9 s on 4 vCPUs (AMD EPYC).", "The learned potential PET-MAD, relaxations of the shaken end members, with the choice of their supercell (104 atoms): 63 s on 4 vCPUs (Intel Xeon).", "icet and the learned potential PET-MAD, search for a special quasirandom structure, and its relaxation to start DFT from (104 atoms): 26 s on 4 vCPUs (Intel Xeon).", "Together these used 81 vCPU-minutes.", "Its runs, timed or not, include those on its pure end members."]}}